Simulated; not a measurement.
{"formula": "Pm2O3", "space_group": "P-3m1", "property": "lattice thermal conductivity", "of": {"temperature_K": 600}, "method": {"name": "the phonons' Boltzmann equation with three-phonon, four-phonon and isotope scattering, and wave-like tunnelling between branches, on forces from r²SCAN", "program": "Our DFT code, phono3py 4.13 and FourPhonon 1.3, with our own scripts for the force constants", "known_error": "In our test of r²SCAN near 300 K on 7 crystals with such strongly damped phonons, it was typically a factor of 1.4 from the measured value, and mostly too low."}, "notes": ["The conductivity is a mean over directions, for the perfect lattice as it is at 0 K, whether or not that survives to this temperature.", "The force constants were fitted to the forces in 114 randomly displaced supercells, with Born charges found by perturbation theory in our DFT code with r²SCAN.", "The strongest bonds set the cubic forces' share, which says little of a loosely held atom.", "The carriers' medians are weighted by the heat that each mode carries, and that of the free path needn't be the product of the other two. These medians follow whichever modes still carry the heat, so more scattering can raise them.", "Branches are counted from the lowest at each wavevector.", "The phonons' mesh has 2,475 wavevectors, and a listed mode's share of the heat is that of all its equivalent wavevectors together. The modes nearest Γ also stand for the longer waves that the mesh misses, so their shares, and those of the lowest frequencies, depend on the mesh. The four-phonon rates are sampled at random, so the lifetime and share of a mode that is scattered mostly that way can be far off.", "Tunnelling between branches is in the conductivity, and is left out of the shares of the heat and of the medians.", "The 4f levels of Pm, which scatter phonons and hold heat in a real crystal, are left out.", "Pm is taken as one isotope, and the defects that radioactive decay leaves in a real crystal, which lower its conductivity, are left out.", "Wavevectors q are in the reciprocal axes of the conventional cell.", "Our tests of these vibrations against measurement had no crystal with a partly filled 4f shell in the core.", "The remaining notes are on the crystal's structure and ground state.", "A real form can lie above another if it is made at high pressure or temperature. DFT can also misrank two forms, as r²SCAN puts rutile above anatase, and hcp Co above bcc.", "Pm is calculated as trivalent, with its 4f electrons held in the core, so their moment and levels are left out. Its PAW file is pslibrary's, regenerated with an added f projector that was set by agreement with VASP.", "The gap in r²SCAN is usually too narrow, but the 4f levels that are left out, above all Pr's and Tb's, can really lie inside a wide gap, and make the real one narrower still."], "caution": "Some of these results are doubtful; see the notes after them.", "structure": {"cell": {"a": 3.812, "c": 5.983}, "sites": [["Pm", "2d", "1/3", "2/3", 0.2481], ["O", "1a", 0, 0, 0], ["O", "2d", "1/3", "2/3", 0.6455]], "relaxed_in": "r²SCAN", "starting_structure": "a calculated one from the Materials Project"}, "values": {"conductivity_W_per_m_K": 2.8, "conductivity_by_axis_W_per_m_K": {"a": 2.8, "b": 2.8, "c": 2.7}, "isotopically_pure_conductivity_W_per_m_K": 2.8, "conductivity_in_100_nm_grains_W_per_m_K": 2.4, "conductivity_by_axis_within_one_100_nm_grain_W_per_m_K": {"a": 2.5, "b": 2.5, "c": 2.2}, "frequency_below_which_heat_is_carried_in_100_nm_grains_cm-1": {"50%": 87, "90%": 369}, "percent_of_heat_by_the_lowest_three_branches_in_100_nm_grains": 61, "lattice_thermal_diffusivity_mm2_per_s": 1.1, "isochoric_heat_capacity_MJ_per_m3_K": 2.62, "heat_carriers": {"median_free_path_nm": 6.1, "median_speed_km_per_s": 3.1, "median_lifetime_ps": 2.2, "percent_of_heat_capacity_that_carries_half_the_heat": 1.8}, "frequency_below_which_heat_is_carried_cm-1": {"50%": 70, "90%": 351}, "percent_of_heat_by_frequency_cm-1": {"0 to 50": 34, "50 to 100": 29, "100 to 150": 13, "150 to 200": 6, "200 to 250": 3, "250 to 300": 3, "300 to 350": 2, "350 to 400": 5, "400 to 450": 2, "over 450": 3}, "percent_of_heat_by_branch": {"1": 19, "2": 28, "3": 21, "4": 5, "5": 7, "6": 4, "7 to 15": 16}, "modes_that_carry_the_most_heat": [{"branch": 3, "at": "q = (1/15, 0, 0)", "equivalent_wavevectors": 6, "frequency_cm-1": 38, "speed_km_per_s": 5.9, "lifetime_ps": 12, "percent_of_heat": 4.4}, {"branch": 1, "at": "q = (0, 1/15, 1/11)", "equivalent_wavevectors": 6, "frequency_cm-1": 24, "speed_km_per_s": 3.6, "lifetime_ps": 37, "percent_of_heat": 4.3}, {"branch": 2, "at": "q = (0, 1/15, 1/11)", "equivalent_wavevectors": 6, "frequency_cm-1": 30, "speed_km_per_s": 3.5, "lifetime_ps": 34, "percent_of_heat": 3.7}, {"branch": 3, "at": "q = (1/15, 0, 1/11)", "equivalent_wavevectors": 6, "frequency_cm-1": 52, "speed_km_per_s": 6.0, "lifetime_ps": 7.3, "percent_of_heat": 2.3}, {"branch": 1, "at": "q = (1/15, 0, 0)", "equivalent_wavevectors": 6, "frequency_cm-1": 17, "speed_km_per_s": 3.3, "lifetime_ps": 19, "percent_of_heat": 2.3}, {"branch": 2, "at": "q = (1/15, 1/15, 1/11)", "equivalent_wavevectors": 12, "frequency_cm-1": 39, "speed_km_per_s": 3.9, "lifetime_ps": 9.4, "percent_of_heat": 2.0}, {"branch": 3, "at": "q = (0, 0, 1/11)", "equivalent_wavevectors": 2, "frequency_cm-1": 23, "speed_km_per_s": 4.6, "lifetime_ps": 33, "percent_of_heat": 1.9}, {"branch": 2, "at": "q = (1/15, 0, 0)", "equivalent_wavevectors": 6, "frequency_cm-1": 20, "speed_km_per_s": 3.4, "lifetime_ps": 12, "percent_of_heat": 1.5}], "heat_capacity_weighted_anharmonic_linewidth_percent_of_frequency": 6.8, "cubic_forces_at_classical_thermal_displacements_percent_of_harmonic": 22, "four_phonon_percent_of_heat_carrying_phonons_scattering": 22, "tunnelling_percent_of_conductivity": 15}, "ground_state": {"method": "r²SCAN", "program": "our DFT code", "energy_above_hull_meV_per_atom": 11, "magnetic_order_without_4f_moments": "none"}, "notes_on_the_results": {"notes": ["The conductivity would be 26% higher without four-phonon scattering, and unchanged in the relaxation-time approximation.", "Our own correction for the longest sound waves, which phono3py's mesh samples poorly, gives 8% of the conductivity.", "The grains' walls are taken to scatter every phonon. The conductivity in grains includes 0.40 W/(m K) of tunnelling, which was calculated again with the walls' scattering added to the modes' widths. The values by axis within one grain include tunnelling.", "Tunnelling isn't calculated again for the mean values without four-phonon scattering and with one isotope of each element, but is held at 0.40 W/(m K).", "By the fitted force constants, the lowest optical mode at Γ is 108 cm⁻¹, moving the atoms mostly perpendicular to c, with 97% of its kinetic energy on Pm; and the lowest mode of the waves that double the cell, at A, is 64 cm⁻¹, moving the atoms mostly perpendicular to c, with 93% of its kinetic energy on Pm. A mode can be low because its atoms are heavy, so these shares needn't show which atom is held most loosely.", "At 600 K its phonons are strongly damped. Heat then also shifts their frequencies, which is left out, and can change the value by a third or more.", "A separate calculation of its harmonic spectrum, by frozen waves, found no imaginary mode at its own wavevectors.", "The remaining notes are on the crystal's structure and ground state.", "The crystal lies 11 meV per atom above another structure of this formula, one from the Materials Project in space group Ia-3."]}, "run_times": {"this_property": ["Drawing of randomly displaced supercells: 1 s on 4 vCPUs (AMD EPYC).", "Our DFT code, r²SCAN single point, 118 runs: from 6 s (20 atoms, 2×2×2 k-mesh) to 24 s (30 atoms, 18 k-points) on 4 vCPUs (AMD EPYC), summing to 20 min.", "Our DFT code, r²SCAN DFPT permittivity and Born charges with their ground state (5 atoms, 144 k-points, 144-point k-mesh for the field's response in a reduced basis, 864-point k-mesh for the sum of the electric susceptibility): 64 s on 4 vCPUs (AMD EPYC).", "phono3py and FourPhonon, phonon Boltzmann transport with three-phonon scattering and randomly sampled four-phonon processes, after a fit of force constants to given forces (5 atoms, 2,475 three-phonon q-points): 2.8 min on 16 vCPUs (AMD EPYC).", "Together these used 2.2 vCPU-hours."]}}